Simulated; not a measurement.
{"material": "Ni₂Ge on Cd₂SeTe(110)", "family": "semiconductors under one contact", "design": {"semiconductor": "Cd2SeTe", "face": "(110)", "contact": "Ni2Ge"}, "name": "Ni₂Ge on Cd₂SeTe(110)", "semiconductor": "Cd2SeTe", "semiconductor_face": "(110)", "contact": "Ni2Ge", "contact_structure": "Co₂Si type", "contact_space_group": "Pnma", "spin": "none, so any magnetic order is left out", "terminating_element": null, "segregated_element": null, "method": "Periodic cells of alternating semiconductor and contact, each with two interfaces and its own orientation of the contact, which takes the strain. The learned potential PET-MAD chose each cell's endings and arrangement. Our DFT code then relaxed all but the semiconductor's middle in r²SCAN (PAW, 480 eV). A barrier joins r²SCAN's Fermi level to the bulk's HSE06 band edges through the electrostatic potential in that middle, with spin–orbit coupling in the valence edge. It and the interface energy are means of the cell's two interfaces. The interface energy is against the bulk semiconductor and the strained contact, whose strain energy is the learned potential's, at the chemical potentials given, which are in the middle of any range that is left free, and against the pure element for any added atoms. That with no reservoir has each cell at the potentials that favour it least, of those that the two crystals allow with the difference between the two mixed elements held as given. A relaxation has settled once its forces are under 0.12 eV/Å and the next step promises under 0.03 eV, or once they are under 0.35 eV/Å and two steps have gained under 0.03 eV.", "check_against_measurements": {"summary": "The calculated electron barriers were compared with 84 published values, for cleanly laid metals and a few silicides on 16 semiconductors, and their difference between two semiconductors under one contact was 0.42 eV off (root mean square), or 0.38 eV without two partly finished cases. Diamond, SiC, GaN and ZnO were then set aside, as their barriers had been 0.6 to 1.2 eV off in separate checks of changing the contact, and on the other eleven it was 0.30 eV off, against 0.58 eV for predicting none, with barriers that were 0.16 eV too low on average, and nearly 0.4 eV on ZnS, ZnTe and CdTe. The difference between two contacts on one III–V crystal was worse than predicting none, and so was that between two nitrides or other such compounds on Si or Ge. On Ge, counting a later comparison, six of the seven contacts that were calculated under 0.35 eV measure 0.49 to 0.60. The ordered alloys, InAs, GaSb, AlSb, AlP, BP, BAs, BeTe, CdSe, the polar faces of CdS, compound contacts on any of these but Si and Ge, hole barriers, interface energies and the effect of changing the face are unchecked.", "properties": {"electron barrier": {"bar": "missed, with an error in a change of 0.42 eV, against a bar of 0.40 and 1.50 for predicting no change, once two partly finished cases are counted", "least_change_taken_as_resolved": "0.45 eV"}}, "failed": {"a barrier's change between two contacts on one III–V crystal": "an error in a change of 0.22 eV, against a bar of 0.40 and 0.17 for predicting no change", "a barrier's change between two nitrides or other such compounds on Si or Ge": "an error in a change of 0.36 eV, against a bar of 0.40 and 0.26 for predicting no change"}}, "notes": ["with one cell, the barrier is that of the arrangement found, and another search could give a different one", "every interface is clean and at 0 K; the search lets the outer 3 to 4 Å of each crystal mix, which for a reactive metal can take up most or all of the contact, as that may be only 11 Å thick", "the search is short and can miss the lowest arrangement, and the barriers have no image lowering or band bending", "the k-mesh is shifted to leave out the zone's centre, so states at a band's very edge aren't sampled; a negative barrier means that the Fermi level lies in the band, and its size is rough", "VASP supplied the band edges' small steps from the k-mesh to the true extrema, and the spin–orbit shift", "the two mixed elements' chemical potentials differ as the energies of formation of CdSe and CdTe do, or as nearly as the contact allows", "Cd₂SeTe is an ordered crystal, which stands for the alloy with equal parts", "a parent compound's calculated gap is 0.2 to 0.4 eV too narrow, so this crystal's is probably narrower than the real alloy's"], "caution": "Some of these results are doubtful; see the notes after them.", "electron_barrier_eV": -0.08, "hole_barrier_eV": 1.17, "hse06_band_gap_eV": 1.1, "interface_energy_J_per_m2": 1.14, "interface_energy_with_no_reservoir_J_per_m2": 1.35, "values_are": "means over the cells", "cells_without_a_result": 0, "barrier_standard_error_eV": 0.14, "barrier_standard_error_is": "from the 0.14 eV by which such a contact's cells usually scatter", "chemical_potentials_against_the_elements_eV": {"Cd": -0.55, "Se": -0.95, "Te": -0.55, "Ni": -0.19, "Ge": -0.39}, "cells": [{"contact_face": "(001)", "contact_strains_percent": [1.5, -3.2], "area_angstrom2": 56.9, "formula": "Cd25Ge27Ni56Se12Te15", "electron_barrier_eV": -0.08, "hole_barrier_eV": 1.17, "interface_energy_J_per_m2": 1.14, "rough_electron_barriers_at_the_semiconductors_upper_and_lower_faces_from_the_field_in_its_middle_eV": [-0.2, 0.05], "k_mesh": [4, 4, 1], "largest_force_eV_per_angstrom": 0.078, "relaxation_settled": true, "thickest_mixed_layer_angstrom": 0.1, "contact_atoms": 83, "contact_atoms_over_3.6_angstrom_from_the_semiconductors": 60, "structure_from_the_learned_potential": {"lattice_angstrom": [[0.0, 6.324, 0.0], [-9.002, 0.0, 0.0], [-3.196, 0.358, 46.149]], "species": ["Ge", "Ge", "Ge", "Ni", "Ni", "Ni", "Ni", "Ni", "Ni", "Ge", "Ge", "Ge", "Ni", "Ni", "Ni", "Ni", "Ni", "Te", "Cd", "Te", "Te", "Cd", "Se", "Cd", "Cd", "Se", "Cd", "Te", "Te", "Cd", "Se", "Cd", "Se", "Cd", "Cd", "Te", "Cd", "Te", "Se", "Cd", "Se", "Cd", "Cd", "Te", "Cd", "Te", "Se", "Cd", "Se", "Cd", "Cd", "Te", "Cd", "Te", "Se", "Cd", "Se", "Cd", "Cd", "Cd", "Te", "Te", "Cd", "Se", "Cd", "Se", "Te", "Ni", "Cd", "Te", "Ni", "Ni", "Ge", "Ge", "Ge", "Ni", "Ni", "Ni", "Ni", "Ni", "Ni", "Ge", "Ge", "Ge", "Ni", "Ni", "Ni", "Ni", "Ni", "Ni", "Ge", "Ge", "Ge", "Ni", "Ni", "Ni", "Ni", "Ni", "Ni", "Ge", "Ge", "Ge", "Ni", "Ni", "Ni", "Ni", "Ni", "Ni", "Ge", "Ge", "Ge", "Ni", "Ni", "Ni", "Ni", "Ni", "Ni", "Ge", "Ge", "Ge", "Ni", "Ni", "Ni", "Ni", "Ni", "Ni", "Ge", "Ge", "Ge", "Ni", "Ni", "Ni", "Ni", "Ni", "Ni"], "cartesian_positions_angstrom": [[-1.004, 4.92, -18.028], [-3.937, 2.782, -17.974], [-6.903, 0.678, -17.919], [-8.228, 2.636, -17.7], [-5.38, 4.697, -17.644], [-2.396, 0.504, -17.646], [-2.925, 4.486, -16.776], [-8.687, 6.259, -16.672], [-5.719, 2.212, -16.633], [-1.024, 1.811, -16.371], [-4.29, 0.049, -16.286], [-7.207, 4.187, -16.145], [-0.536, 4.013, -15.875], [-3.22, 2.107, -15.666], [-6.475, -0.002, -15.453], [-7.939, 1.972, -15.349], [-4.943, 4.178, -15.199], [-2.516, 4.171, -14.346], [-8.8, 6.079, -13.972], [-6.123, 2.331, -13.767], [-2.417, 1.102, -13.369], [-5.038, 5.968, -13.216], [-9.001, 4.816, -11.447], [-2.215, 3.215, -11.326], [-6.831, 3.359, -11.106], [-4.511, 4.683, -10.975], [-0.03, 6.152, -9.094], [-2.206, 1.611, -9.012], [-6.787, 1.531, -9.02], [-4.461, -0.044, -8.846], [-4.507, 4.704, -6.704], [-6.78, 3.245, -6.761], [0.004, 4.762, -6.785], [-2.223, 3.277, -6.733], [-4.501, 6.213, -4.5], [-6.751, 1.58, -4.5], [0.0, 6.213, -4.5], [-2.25, 1.58, -4.5], [-4.501, 4.744, -2.25], [-6.751, 3.273, -2.25], [0.0, 4.744, -2.25], [-2.25, 3.273, -2.25], [-4.501, 6.213, 0.0], [-6.751, 1.58, 0.0], [0.0, 6.213, 0.0], [-2.25, 1.58, 0.0], [-4.501, 4.744, 2.25], [-6.751, 3.273, 2.25], [0.0, 4.744, 2.25], [-2.25, 3.273, 2.25], [-4.501, 6.213, 4.5], [-6.751, 1.58, 4.5], [0.0, 6.213, 4.5], [-2.25, 1.58, 4.5], [-4.509, 4.746, 6.758], [-6.755, 3.269, 6.736], [-0.004, 4.746, 6.767], [-2.258, 3.286, 6.716], [-0.075, 6.256, 8.975], [-4.446, 6.21, 8.993], [-6.749, 1.518, 8.97], [-2.275, 1.645, 9.014], [-6.818, 3.421, 10.939], [-4.449, 4.712, 11.224], [-2.144, 3.321, 11.252], [-0.032, 4.918, 11.303], [-1.331, 1.342, 13.375], [-8.859, 5.564, 13.686], [-4.779, 5.464, 13.781], [-7.151, 3.611, 13.799], [-0.221, 2.903, 14.956], [-3.032, 0.601, 14.972], [-1.613, 4.732, 15.137], [-7.382, 0.38, 15.137], [-4.358, 2.505, 15.173], [-0.65, 0.466, 15.956], [-6.7, 2.531, 15.988], [-3.742, 4.636, 16.058], [-5.243, 0.432, 16.253], [-2.192, 2.59, 16.511], [-8.274, 4.658, 16.491], [-5.962, 4.632, 17.129], [-8.885, 2.459, 17.244], [-2.988, 0.434, 17.283], [-7.493, 0.508, 17.526], [-4.558, 2.662, 17.555], [-1.59, 4.841, 17.559], [-4.073, 5.087, 18.534], [-1.019, 0.859, 18.502], [-6.981, 2.969, 18.501], [-2.667, 3.201, 18.841], [-8.666, 5.277, 18.837], [-5.645, 1.038, 18.834], [-6.389, 5.226, 19.587], [-3.388, 1.034, 19.612], [-0.378, 3.122, 19.572], [-4.884, 3.125, 20.134], [-1.884, 5.242, 20.142], [-7.884, 1.011, 20.117], [-4.172, 5.29, 20.884], [-1.162, 1.077, 20.862], [-7.169, 3.17, 20.858], [-2.532, 2.988, 21.203], [-8.532, 5.083, 21.202], [-5.543, 0.881, 21.211], [-6.074, 4.789, 22.161], [-3.055, 0.582, 22.163], [-0.06, 2.684, 22.161], [-4.426, 2.489, 22.492], [-1.425, 4.6, 22.492], [-7.436, 0.378, 22.491], [-3.712, 4.646, 23.23], [-0.71, 0.435, 23.237], [-6.709, 2.533, 23.233], [-2.204, 2.544, 23.776], [-8.22, 4.636, 23.779], [-5.205, 0.426, 23.774], [-5.934, 4.592, 24.516], [-2.934, 0.397, 24.53], [-8.923, 2.479, 24.526], [-4.557, 2.684, 24.849], [-1.571, 4.806, 24.841], [-7.558, 0.561, 24.849], [-4.023, 5.079, 25.785], [-1.045, 0.885, 25.823], [-7.023, 2.97, 25.811], [-2.645, 3.165, 26.135], [-8.683, 5.275, 26.146], [-5.65, 1.06, 26.136], [-6.391, 5.23, 26.87], [-3.383, 1.006, 26.932], [-0.346, 3.102, 26.899], [-4.853, 3.098, 27.437], [-1.874, 5.242, 27.398], [-7.893, 0.981, 27.378]]}, "structure_relaxed_in_r2scan": {"lattice_angstrom": [[0.0, 6.324, 0.0], [-9.002, 0.0, 0.0], [-3.213, 0.396, 46.17]], "species": ["Ge", "Ge", "Ge", "Ni", "Ni", "Ni", "Ni", "Ni", "Ni", "Ge", "Ge", "Ge", "Ni", "Ni", "Ni", "Ni", "Ni", "Te", "Cd", "Te", "Te", "Cd", "Se", "Cd", "Cd", "Se", "Cd", "Te", "Te", "Cd", "Se", "Cd", "Se", "Cd", "Cd", "Te", "Cd", "Te", "Se", "Cd", "Se", "Cd", "Cd", "Te", "Cd", "Te", "Se", "Cd", "Se", "Cd", "Cd", "Te", "Cd", "Te", "Se", "Cd", "Se", "Cd", "Cd", "Cd", "Te", "Te", "Cd", "Se", "Cd", "Se", "Te", "Ni", "Cd", "Te", "Ni", "Ni", "Ge", "Ge", "Ge", "Ni", "Ni", "Ni", "Ni", "Ni", "Ni", "Ge", "Ge", "Ge", "Ni", "Ni", "Ni", "Ni", "Ni", "Ni", "Ge", "Ge", "Ge", "Ni", "Ni", "Ni", "Ni", "Ni", "Ni", "Ge", "Ge", "Ge", "Ni", "Ni", "Ni", "Ni", "Ni", "Ni", "Ge", "Ge", "Ge", "Ni", "Ni", "Ni", "Ni", "Ni", "Ni", "Ge", "Ge", "Ge", "Ni", "Ni", "Ni", "Ni", "Ni", "Ni", "Ge", "Ge", "Ge", "Ni", "Ni", "Ni", "Ni", "Ni", "Ni"], "cartesian_positions_angstrom": [[-1.008, 4.931, -18.066], [-3.952, 2.784, -17.989], [-6.893, 0.665, -17.949], [-8.198, 2.623, -17.717], [-5.408, 4.676, -17.658], [-2.411, 0.492, -17.65], [-2.921, 4.477, -16.792], [-8.689, 6.272, -16.699], [-5.67, 2.138, -16.597], [-1.004, 1.835, -16.447], [-4.308, 0.032, -16.308], [-7.19, 4.151, -16.142], [-0.509, 4.037, -15.92], [-3.188, 2.105, -15.674], [-6.495, -0.05, -15.469], [-7.924, 1.962, -15.359], [-4.936, 4.174, -15.199], [-2.492, 4.13, -14.388], [-8.784, 6.09, -13.992], [-6.118, 2.346, -13.748], [-2.407, 1.127, -13.322], [-5.074, 5.934, -13.225], [-9.022, 4.852, -11.4], [-2.224, 3.25, -11.311], [-6.861, 3.369, -11.136], [-4.526, 4.686, -10.942], [-0.037, 6.165, -9.068], [-2.216, 1.622, -8.986], [-6.796, 1.548, -9.012], [-4.472, -0.032, -8.851], [-4.511, 4.715, -6.69], [-6.778, 3.261, -6.772], [0.003, 4.763, -6.763], [-2.231, 3.294, -6.737], [-4.501, 6.213, -4.5], [-6.751, 1.58, -4.5], [0.0, 6.213, -4.5], [-2.25, 1.58, -4.5], [-4.501, 4.744, -2.25], [-6.751, 3.273, -2.25], [0.0, 4.744, -2.25], [-2.25, 3.273, -2.25], [-4.501, 6.213, 0.0], [-6.751, 1.58, 0.0], [0.0, 6.213, 0.0], [-2.25, 1.58, 0.0], [-4.501, 4.744, 2.25], [-6.751, 3.273, 2.25], [0.0, 4.744, 2.25], [-2.25, 3.273, 2.25], [-4.501, 6.213, 4.5], [-6.751, 1.58, 4.5], [0.0, 6.213, 4.5], [-2.25, 1.58, 4.5], [-4.512, 4.748, 6.742], [-6.754, 3.271, 6.754], [-0.004, 4.741, 6.746], [-2.262, 3.292, 6.732], [-0.086, 6.239, 8.977], [-4.448, 6.191, 9.009], [-6.754, 1.504, 8.963], [-2.281, 1.639, 9.006], [-6.825, 3.367, 10.982], [-4.458, 4.692, 11.208], [-2.141, 3.339, 11.258], [-0.022, 4.907, 11.274], [-1.304, 1.373, 13.395], [-8.882, 5.538, 13.704], [-4.804, 5.501, 13.784], [-7.112, 3.591, 13.816], [-0.221, 2.958, 14.954], [-3.016, 0.579, 14.955], [-1.644, 4.736, 15.125], [-7.347, 0.365, 15.099], [-4.338, 2.478, 15.175], [-0.635, 0.477, 15.899], [-6.678, 2.514, 15.99], [-3.753, 4.608, 16.059], [-5.234, 0.432, 16.292], [-2.193, 2.591, 16.551], [-8.276, 4.667, 16.534], [-5.97, 4.634, 17.146], [-8.879, 2.452, 17.228], [-2.968, 0.419, 17.263], [-7.49, 0.5, 17.518], [-4.556, 2.654, 17.562], [-1.58, 4.826, 17.557], [-4.09, 5.125, 18.528], [-1.023, 0.868, 18.489], [-6.994, 2.971, 18.504], [-2.693, 3.241, 18.869], [-8.681, 5.291, 18.855], [-5.654, 1.046, 18.846], [-6.412, 5.242, 19.567], [-3.394, 1.067, 19.569], [-0.397, 3.134, 19.541], [-4.893, 3.146, 20.176], [-1.897, 5.26, 20.183], [-7.886, 1.021, 20.15], [-4.189, 5.315, 20.868], [-1.172, 1.1, 20.843], [-7.181, 3.185, 20.848], [-2.538, 3.0, 21.224], [-8.537, 5.092, 21.213], [-5.55, 0.896, 21.224], [-6.057, 4.762, 22.158], [-3.038, 0.565, 22.148], [-0.041, 2.659, 22.153], [-4.406, 2.462, 22.508], [-1.401, 4.568, 22.508], [-7.416, 0.348, 22.5], [-3.69, 4.621, 23.181], [-0.689, 0.404, 23.196], [-6.69, 2.502, 23.2], [-2.18, 2.521, 23.829], [-8.198, 4.607, 23.824], [-5.18, 0.394, 23.809], [-5.914, 4.564, 24.512], [-2.91, 0.372, 24.51], [-8.901, 2.442, 24.512], [-4.544, 2.661, 24.854], [-1.553, 4.789, 24.849], [-7.533, 0.533, 24.85], [-4.028, 5.099, 25.768], [-1.055, 0.892, 25.813], [-7.041, 2.984, 25.811], [-2.667, 3.2, 26.153], [-8.698, 5.294, 26.167], [-5.665, 1.088, 26.155], [-6.402, 5.252, 26.828], [-3.388, 1.033, 26.876], [-0.368, 3.118, 26.855], [-4.88, 3.134, 27.457], [-1.902, 5.275, 27.43], [-7.901, 1.01, 27.396]]}}], "notes_on_the_results": {"notes": ["at electron barriers under 0.14 eV the Fermi level is inside r²SCAN's own conduction band, whose electrons may hold the barrier up", "the search could add or remove atoms at the chemical potentials given, as if from a reservoir, and the interface energy includes what that gained; had the two crystals been their only source, with pure elements left over or the alloy's proportions shifted, the same cells would give 1.35 J/m², or less if those elements reacted in turn"]}, "run_times": ["structure search with the learned potential PET-MAD (135 atoms): 939 s on 16 vCPUs (AMD EPYC).", "r²SCAN relaxation in our DFT code (135 atoms): 195 s on 16 vCPUs (AMD EPYC).", "r²SCAN single point in our DFT code (135 atoms): 4,049 s on 16 vCPUs (Intel Xeon)."]}